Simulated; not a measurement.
{"formula": "Ba2MnInSe5", "space_group": "Cmc2_1", "property": "phonon spectrum", "method": {"name": "harmonic phonons by finite displacements in r²SCAN+rVV10", "program": "Our DFT code for the forces and phonopy 4.13 for the interpolation, with our own scripts for the force constants and sums", "known_error": "In our tests of r²SCAN, 11 of 136 crystals with a measured structure had an imaginary mode, and in 7 crystals whose lowest mode was at 20i to 73i cm⁻¹, VASP's lay within 9 cm⁻¹ of it."}, "notes": ["The electrons are smeared by 0.15 eV, which weakens any anomaly that comes from the Fermi surface.", "The zone's boundary is listed only where a wave doubles the cell.", "r²SCAN can invent an imaginary mode in a magnetic metal: in our test it gave a stable ferromagnet (hcp Co) a large one, in two programs.", "The k-points can move a metal's low modes far: in our tests a denser mesh raised one by half in one metal, and made a large imaginary one real in another.", "A negative frequency is an imaginary one.", "Wavevectors q are in the reciprocal axes of the conventional cell. After ≡ comes the shortest equivalent one.", "The remaining notes are on the crystal's structure and ground state.", "Without a U, r²SCAN+rVV10 can turn an insulating sulfide or selenide with moments into a metal, as r²SCAN did GaV₄S₈ in our tests, though most such metals had no gap in HSE06 either.", "r²SCAN+rVV10 can give a metal moments that are too large, or that the real one lacks, and can choose the wrong order."], "caution": "Some of these results are doubtful; see the notes after them.", "structure": {"cell": {"a": 4.217, "b": 18.743, "c": 12.894}, "sites": [["Ba", "4a", 0, 0.1183, 0], ["Ba", "4a", 0, 0.1271, 0.3726], ["Mn", "4a", 0, 0.4402, 0.2517], ["In", "4a", 0, 0.2121, 0.6631], ["Se", "4a", 0, 0.0487, 0.6545], ["Se", "4a", 0, 0.2921, 0.0253], ["Se", "4a", 0, 0.3131, 0.3111], ["Se", "4a", 0, 0.3515, 0.6851], ["Se", "4a", 0, 0.5, 0.4162]], "relaxed_in": "r²SCAN+rVV10", "starting_structure": "a calculated one from the Alexandria database"}, "values": {"has_imaginary_modes": null, "highest_frequency_cm-1": 261, "optical_frequencies_at_gamma_cm-1": [29, 34, 41, 44, 45, 46, 48, 55, 59, 60, 63, 63, 64, 66, 67, 73, 75, 76, 76, 77, 83, 90, 98, 104, 105, 114, 114, 123, 124, 125, 125, 132, 135, 137, 138, 139, 143, 149, 151, 154, 157, 164, 169, 181, 183, 212, 214, 235, 238, 260, 261], "frequencies_at_zone_boundary_cm-1": {"q = (1/2, 1/2, 0)": [-12, 2, 46, 46, 48, 49, 56, 58, 58, 61, 64, 66, 67, 69, 69, 73, 73, 74, 80, 80, 83, 85, 88, 94, 100, 103, 108, 110, 113, 119, 121, 124, 132, 133, 134, 135, 136, 145, 146, 148, 151, 152, 160, 160, 164, 164, 178, 178, 206, 207, 234, 234, 256, 256], "q = (1/2, 1/2, 1/2)": [-11, -11, 44, 44, 49, 49, 57, 57, 59, 59, 66, 66, 69, 69, 71, 71, 75, 75, 79, 79, 83, 83, 89, 89, 103, 103, 110, 110, 115, 115, 123, 123, 131, 131, 135, 135, 140, 140, 147, 147, 152, 152, 159, 159, 165, 165, 178, 178, 206, 206, 234, 234, 256, 256], "q = (1, 0, 0) ≡ (0, 1, 0)": [15, 28, 29, 33, 34, 35, 38, 42, 43, 49, 50, 53, 54, 55, 61, 66, 68, 74, 74, 76, 77, 79, 79, 87, 90, 92, 100, 102, 114, 120, 120, 124, 127, 128, 129, 130, 130, 138, 139, 144, 151, 151, 154, 156, 163, 165, 186, 186, 216, 216, 235, 238, 260, 261], "q = (0, 0, 1/2)": [17, 17, 27, 27, 35, 35, 45, 45, 49, 49, 53, 53, 54, 54, 64, 64, 68, 68, 74, 74, 78, 78, 84, 84, 90, 90, 104, 104, 117, 117, 120, 120, 127, 127, 131, 131, 140, 140, 141, 141, 150, 150, 155, 155, 166, 166, 182, 182, 213, 213, 237, 237, 261, 261], "q = (1, 0, 1/2) ≡ (0, 1, 1/2)": [21, 21, 31, 31, 40, 40, 41, 41, 43, 43, 52, 52, 53, 53, 67, 67, 68, 68, 74, 74, 75, 75, 84, 84, 90, 90, 103, 103, 119, 119, 119, 119, 126, 126, 129, 129, 138, 138, 141, 141, 152, 152, 154, 154, 163, 163, 186, 186, 216, 216, 236, 236, 260, 260]}, "dispersion_cm-1": {"(ζ, 0, 0)": {"ζ = 0": [0, 0, 0, 29, 34, 41, 44, 45, 46, 48, 55, 59, 60, 63, 63, 64, 65, 67, 73, 75, 76, 76, 77, 83, 90, 98, 104, 105, 114, 114, 123, 124, 125, 125, 132, 135, 137, 138, 139, 143, 149, 151, 154, 157, 164, 169, 181, 183, 212, 214, 235, 238, 260, 261], "ζ = 1/2*": [-11, 4, 46, 47, 48, 48, 56, 56, 60, 61, 64, 64, 67, 68, 71, 73, 73, 75, 79, 80, 82, 85, 89, 94, 100, 103, 108, 110, 113, 120, 121, 124, 131, 133, 134, 135, 137, 145, 147, 148, 151, 152, 160, 160, 164, 164, 178, 178, 206, 207, 234, 234, 255, 256], "ζ = 7/12*": [-14, 7, 38, 45, 47, 49, 54, 57, 59, 60, 62, 63, 67, 68, 69, 71, 74, 74, 79, 81, 84, 86, 91, 95, 101, 104, 107, 113, 114, 118, 119, 123, 130, 131, 135, 135, 137, 142, 146, 146, 151, 151, 158, 161, 163, 165, 178, 178, 206, 208, 234, 234, 256, 256], "ζ = 1": [15, 28, 29, 33, 34, 35, 38, 42, 43, 49, 50, 53, 54, 55, 61, 66, 68, 74, 74, 76, 77, 79, 79, 87, 90, 92, 100, 102, 114, 120, 120, 124, 127, 128, 129, 130, 130, 138, 139, 144, 151, 151, 154, 156, 163, 165, 186, 186, 216, 216, 235, 238, 260, 261]}, "(0, ζ, 0)": {"ζ = 0": [0, 0, 0, 29, 34, 41, 44, 45, 46, 48, 55, 59, 60, 63, 63, 64, 65, 67, 73, 75, 76, 76, 77, 83, 90, 98, 104, 105, 114, 114, 123, 124, 125, 125, 132, 135, 137, 138, 139, 143, 149, 151, 154, 157, 164, 169, 181, 183, 212, 214, 235, 238, 260, 261], "ζ = 1/12*": [-1, 3, 5, 29, 34, 41, 44, 45, 46, 48, 55, 59, 59, 62, 64, 64, 66, 67, 73, 75, 75, 76, 78, 83, 90, 98, 104, 105, 114, 114, 123, 124, 125, 125, 132, 135, 137, 138, 139, 143, 149, 151, 154, 157, 164, 169, 181, 183, 212, 214, 235, 238, 260, 261], "ζ = 1/2*": [10, 18, 22, 29, 32, 39, 43, 44, 47, 49, 50, 54, 56, 60, 62, 67, 68, 70, 73, 74, 76, 78, 81, 83, 90, 96, 101, 103, 114, 119, 121, 125, 126, 126, 131, 133, 133, 138, 140, 144, 149, 151, 154, 157, 163, 166, 183, 185, 214, 215, 235, 238, 260, 261], "ζ = 1": [15, 28, 29, 33, 34, 35, 38, 42, 43, 49, 50, 53, 54, 55, 61, 66, 68, 74, 74, 76, 77, 79, 79, 87, 90, 92, 100, 102, 114, 120, 120, 124, 127, 128, 129, 130, 130, 138, 139, 144, 151, 151, 154, 156, 163, 165, 186, 186, 216, 216, 235, 238, 260, 261]}, "(0, 0, ζ)": {"ζ = 0": [0, 0, 0, 29, 34, 41, 44, 45, 46, 48, 55, 59, 60, 63, 63, 64, 65, 67, 73, 75, 76, 76, 77, 83, 90, 98, 104, 105, 114, 114, 123, 124, 125, 125, 132, 135, 137, 138, 139, 143, 149, 151, 154, 157, 164, 169, 181, 183, 212, 214, 235, 238, 260, 261], "ζ = 1/4*": [8, 14, 19, 26, 37, 39, 42, 47, 47, 50, 52, 55, 57, 61, 62, 65, 67, 68, 72, 76, 76, 77, 78, 86, 88, 96, 104, 104, 115, 116, 121, 123, 124, 128, 132, 134, 138, 139, 139, 142, 149, 151, 154, 156, 164, 168, 181, 183, 212, 214, 236, 237, 260, 261], "ζ = 1/2": [17, 17, 27, 27, 35, 35, 45, 45, 49, 49, 53, 53, 54, 54, 64, 64, 68, 68, 74, 74, 78, 78, 84, 84, 90, 90, 104, 104, 117, 117, 120, 120, 127, 127, 131, 131, 140, 140, 141, 141, 150, 150, 155, 155, 166, 166, 182, 182, 213, 213, 237, 237, 261, 261]}}, "density_of_states": {"bin_width_cm-1": 20, "percent_of_modes": [2, 5, 13, 15, 11, 8, 14, 12, 6, 2, 4, 4, 3, 1], "percent_imaginary": 0.9}, "mean_frequency_cm-1": null, "zero_point_energy_meV_per_atom": null, "vibrational_entropy_J_per_K_mol_atoms": null, "isochoric_heat_capacity_J_per_K_mol_atoms": null}, "ground_state": {"method": "r²SCAN+rVV10", "program": "our DFT code", "energy_above_hull_meV_per_atom": 80, "magnetic_order": "ferromagnetic"}, "notes_on_the_results": {"notes": ["The force constants are from frozen waves at 6 distinct wavevectors, on a superlattice that is at least 8 Å across. The softest waves were calculated again with more k-points. One more wave was calculated, where the interpolation was imaginary.", "It isn't settled whether any mode is imaginary. The lowest calculated mode is 12i cm⁻¹ at q = (1/2, 1/2, 0). That mode's stiffness is within the calculation's noise of zero. It has 73% of its kinetic energy on Se, 16% on In and 11% on Ba. Se moves furthest.", "The sums over the modes don't count as values, since they need every mode to be real, which is in doubt. With every imaginary mode, which is 0.9% of all, taken as a real one of the same size, the sums over the zone give a mean frequency of 113 cm⁻¹, a zero-point energy of 21.0 meV per atom, and at 298 K an entropy of 45.0 and a heat capacity of 24.2 J/(K·mol of atoms). The lowest gap in the spectrum runs from 169 to 178 cm⁻¹.", "The forces are those of its calculated ferromagnetic order at 0 K.", "The dispersion's lines are in the reciprocal axes of the conventional cell, and run from Γ up to the wave that doubles the primitive cell. A point with * is interpolated, which is least sure for the lowest branches, and can make a real mode imaginary. On a superlattice under 10 Å across, a low mode with * can be off by half or more, as one was in our test of HfVGe. A mode with * that lies below the lowest calculated one may be the interpolation's own error. Here the interpolation may well make the lowest modes too soft."]}, "run_times": {"this_property": ["Our DFT code, r²SCAN+rVV10 single point, 202 runs (spin-polarised): from 28 s (18 atoms, 80 k-points) to 11 min (36 atoms, 96 k-points) on 16 vCPUs, summing to 11 h.", "phonopy, phonon spectrum and thermal properties from given force constants (18 atoms): 3 s on 4 vCPUs (Intel Xeon).", "phonopy, phonon density of states from given force constants (18 atoms): 2 s on 4 vCPUs (Intel Xeon).", "phonopy, phonon dispersion from given force constants (18 atoms): 2 s on 4 vCPUs (Intel Xeon).", "Together these used 178 vCPU-hours."]}}